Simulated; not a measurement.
{"formula": "Mg30NiCoO32", "space_group": "P4/mmm", "property": "effective masses", "method": {"name": "r²SCAN+U without spin–orbit coupling or phonons, as the bare bands' conductivity masses, averaged over each edge's carriers at 300 K", "program": "The DFT code and BoltzTraP2 26.3.1"}, "notes": ["A carrier's mass is the harmonic mean over directions.", "The distance to the next band is the least at one k-point, among the states within 0.1 eV of the edge.", "The masses are averaged over magnetic domains.", "A density-of-states mass is that of one band with both spins which would hold as many carriers.", "The moments are held in their order, which a real crystal may have lost at 300 K. Another order, even of nearly the same energy, can halve or double a heavy mass.", "Values are capped at 50 mₑ. A heavier mass is only rough, and the interpolation's noise can make it far too light.", "The calculated cell is nearly 32 copies of a smaller one. That folds the bands, so the next band can be the same one, brought from another wavevector.", "These masses can depend strongly on the U, and with the same U two codes differed by a quarter in one of our tests. Real carriers in such a crystal may hop as small polarons, which are left out.", "The remaining notes are on the crystal's structure and ground state.", "In our tests on oxides, the gap in r²SCAN with a U missed measured ones by 0.5 eV on average, and was about as often too wide as too narrow.", "r²SCAN+U can choose the wrong magnetic order, or give one to a crystal that really has none."], "caution": "Some of these results are doubtful; see the notes after them.", "structure": {"cell": {"a": 8.411, "c": 8.411}, "sites": [["Mg", "1a", 0, 0, 0], ["Mg", "1c", 0.5, 0.5, 0], ["Mg", "2e", 0, 0.5, 0.5], ["Mg", "2f", 0, 0.5, 0], ["Mg", "4j", 0.25, 0.25, 0], ["Mg", "4k", 0.2495, 0.2495, 0.5], ["Mg", "8s", 0.2495, 0, 0.2506], ["Mg", "8t", 0.25, 0.5, 0.2502], ["Ni", "1b", 0, 0, 0.5], ["Co", "1d", 0.5, 0.5, 0.5], ["O", "2g", 0, 0, 0.2488], ["O", "2h", 0.5, 0.5, 0.2471], ["O", "4i", 0, 0.5, 0.25], ["O", "4l", 0.2498, 0, 0], ["O", "4m", 0.251, 0, 0.5], ["O", "4n", 0.2498, 0.5, 0], ["O", "4o", 0.2469, 0.5, 0.5], ["O", "8r", 0.25, 0.25, 0.2504]], "relaxed_in": "r²SCAN+U (U = 2.4 eV on Ni and 2.3 eV on Co)", "starting_structure": "a calculated one from the Materials Project"}, "values": {"electron_mass_mₑ": "over 50", "electron_masses_by_direction_mₑ": {"in the ab plane": "over 50", "along c": "over 50"}, "electron_density_of_states_mass_mₑ": 14, "effective_density_of_conduction_states_at_300_K_per_cm3": 1.3e+21, "distance_to_the_next_conduction_band_of_its_spin_eV": 1.22, "distance_to_the_conduction_bottom_of_the_other_spin_eV": 0.44, "hole_mass_mₑ": "over 50", "hole_masses_by_direction_mₑ": {"in the ab plane": "over 50", "along c": "over 50"}, "hole_density_of_states_mass_mₑ": 14, "effective_density_of_valence_states_at_300_K_per_cm3": 1.4e+21, "distance_to_the_next_valence_band_of_its_spin_eV": 0.0, "distance_to_the_valence_top_of_the_other_spin_eV": 0.07}, "ground_state": {"method": "r²SCAN+U", "program": "dft", "energy_above_hull_meV_per_atom": 1, "magnetic_order": "ferrimagnetic", "kind_of_order_is_decided_in_this_method": false}, "notes_on_the_results": {"notes": ["Electrons: 2300 mₑ in the ab plane and 1800 along c, with a harmonic mean of 2100. Their density-of-states mass, that of one band with both spins which would hold as many carriers as all their valleys do, is 14.2 mₑ. At the edge's own wavevector, the next band of its spin lies 1.22 eV higher. Among the states within 0.1 eV of the edge, that vertical distance is no smaller. The other spin's edge lies about 0.44 eV higher.", "Holes: 130 mₑ in the ab plane and 110 along c, with a harmonic mean of 120. Their density-of-states mass, that of one band with both spins which would hold as many carriers as all their valleys do, is 14.4 mₑ. At the edge's own wavevector, the next band of its spin lies 0.03 eV lower. Among the states within 0.1 eV of the edge, that vertical distance falls to zero. The other spin's edge lies about 0.07 eV lower.", "A check of the slopes at some points suggests that the interpolation makes the holes about 10% too heavy.", "The remaining notes are on the crystal's structure and ground state.", "The magnetic order is undecided, since the lowest states are too close to rank with confidence."], "on_the_method": {"known_error": "We have no test on magnets or on bands as narrow as its electrons' and holes', whose masses depend strongly on the functional and the U, and whose real carriers often hop as small polarons."}}, "run_times": {"this_property": ["r²SCAN+U single point with band energies, 6 runs (64 atoms, 96 k-points, spin-polarised): from 98 s (bands at 32 k-points) to 4.7 min (bands at 160 k-points) on 16 vCPUs (AMD EPYC), summing to 18 min.", "BoltzTraP2, band interpolation and Boltzmann transport (64 atoms, 9 bands, 129 irreducible k-points): 3 s on 4 vCPUs (AMD EPYC).", "Together these used 4.9 vCPU-hours."]}}